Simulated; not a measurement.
{"film": "amorphous In₂O₃", "atoms_in_a_cell": {"In": 72, "O": 108}, "method": "Plane-wave PAW calculations in our DFT code, on periodic amorphous cells of about 72 metal atoms, which a learned potential quenched and r²SCAN relaxed. The other methods are single points there, and the nuclei are at rest. DD-PBE0 has 1/ε∞ of exact exchange, and HISS is a double range-separated hybrid. DD-RSH-CAM has Thomas and Fermi's range here, counting the d shells, which isn't fitted to ε(q) as the published method's is. In the gaps that share is 0.243 and that range 1.27 Å⁻¹, while for ε∞ DD-PBE0's share is 1.11 over r²SCAN's ε∞ of the cell. The structures are from the one k-point (¼, ¼, ¼), and the levels and masses from a 2×2×2 mesh that includes Γ. Permittivities are by perturbation theory, with the field on a shifted 2×2×2 mesh. The middle of the smooth cutoff is at 540 eV, or 510 in the hybrids and 570 in TASK, and the ageing's trials were at 330.", "film's_making": "The film is modelled by 7 cubic, periodic and stoichiometric cells of 180 atoms, with no surface and no hydrogen of their own. A learned potential cooled each from a melt, at 30 K/ps from 1,900 to 700 K, at no pressure. Most compositions were cooled more slowly, but those like this one then tend to crystallise. 5 more of this film's cells were dropped for beginning to crystallise. r²SCAN relaxed the cells to zero pressure, though a cube keeps a shear stress of about 1 GPa, and aged them: it put a vacancy (neutral, and +2) or a proton at each O, or a hydride beside each metal atom, relaxed, undid that and relaxed again, and kept any form that was over 0.04 eV lower with no O–O or metal–metal bond. A wider search can still find lower ones. A sputtered or ALD film isn't made so, and its structure may differ.", "definitions": "The gap is from the highest filled level to the lowest empty one. The former is a localised tail state, so it isn't a Tauc gap. An edge's zero is the electrostatic potential within 0.5 Å of the O nuclei, less the free atom's, as a mean. It depends on the PAW datasets, so only changes between films in one method mean anything. Those aren't band offsets, since the zero moves with O's neighbours, as a core level does. The mass is the mean of three at the conduction band's minimum, with no carriers. The ions' part is harmonic and at fixed strain, and one soft mode can raise it greatly, so a film's is its cells' median. A metal atom is bonded to each O within 2.65 Å for In, 2.4 for Ga and 2.5 for Zn. The number of atoms that a state is spread over is the inverse of the sum of their shares' squares. Bragg strength is the mean of the three largest |⟨exp(ik·r)⟩|², and crystal-like atoms are counted by Steinhardt's q₆, each for the more ordered of the cations and the anions. A cell that passed 0.35 or 25% was dropped.", "known_errors": "In one cell of InGaZnO₄, Γ alone gave gaps within 0.05 eV (1.1%) of this mesh's in r²SCAN, TASK, HSE06, PBE0, DD-RSH-CAM and G₀W₀, and finer meshes raised r²SCAN's ε∞ by 0.4%. G₀W₀'s gap there, at Γ, was 21% wider from HSE06 than from r²SCAN. Before any ageing, eight cells of InGaZnO₄ that were three times as large had mean gaps at Γ 11 ± 4% narrower in r²SCAN and 7 ± 2% in HSE06 than eight of this size (with standard errors). So the gap isn't converged in size, probably since a larger cell holds a deeper tail state. In r²SCAN those cells were 1.3 ± 0.8% denser, and their mean bonds 0.1 to 0.2% longer. For ten cells drawn at random across the films, r²SCAN in VASP (at 600 eV, with its own PAW datasets) gave gaps at Γ 1.2 to 2.7% narrower than our DFT code's, and pressures of 0.8 to 1.1 GPa, which our DFT code's stiffnesses turn into 0.8 to 1.2% more volume. With harder datasets, at 750 eV and Γ alone, one of them had −0.6 GPa.", "lab_check": "Against measured films, r²SCAN's densities of InGaZnO₄, In₂O₃ and Ga₂O₃ were 2.3% off and the peaks of six bond lengths 0.9% (root mean squares), within our bars of 5 and 2%. Ten measured gaps, of eight compositions from In:Ga:Zn 1:0:1 to Ga₂O₃, were compared with the nearest of ours. On average HSE06's were 21% too narrow, which misses our bar of 15%, r²SCAN's 56%, TASK's 25% and those of G₀W₀ on r²SCAN 6%, while HISS's were 8% too wide, DD-PBE0's 9% and DD-RSH-CAM's 34%. A measured gap is an extrapolated onset, which leaves out the tail states that set these. HSE06's changes with composition were off by 18% of the measured changes (0.14 eV), within our bar of 50%. With no bar set, for InGaZnO₄ and Ga₂O₃ the root of DD-PBE0's ε∞ was 3 to 5% under the refractive index at 620 to 980 nm, and that ε∞ with the ions' part was 1 and 10% over the static permittivity. The masses and edges weren't checked.", "network_in_r²SCAN": {"percent_of_atoms_by_their_number_of_bonds": {"In": {"4": 4, "5": 44, "6": 52, "7": 1}, "O": {"3": 34, "4": 65, "5": 1}}, "bonds'_quartiles_Å": {"In–O": [2.108, 2.161, 2.228]}, "percent_of_linked_polyhedra_that_share": {"a corner": 68, "an edge": 31, "a face": 1}, "radius_of_a_cell's_widest_void_to_the_nuclei_Å": 2.5, "Bragg_strength": 0.2, "percent_of_crystal-like_atoms": 8, "mean_Bader_charges_e": {"In": 1.93, "O": -1.29}}, "edge_states_in_HSE06": {"highest_filled": {"atoms_that_it_is_spread_over": 8, "percent_on": {"In": 6, "O": 94}}, "lowest_empty": {"atoms_that_it_is_spread_over": 169, "percent_on": {"In": 47, "O": 53}}}, "warnings_on_these_values": ["permittivities: soft_polar_mode (in 6 of 7 cells)"], "values": {"gap, in eV": {"mean": {"r²SCAN": 1.04, "TASK": 1.95, "HSE06": 1.99, "HISS": 2.92, "DD-PBE0": 2.61, "DD-RSH-CAM": 3.32, "G₀W₀ on r²SCAN": 2.14}, "standard_deviation_over_cells": {"r²SCAN": 0.09, "TASK": 0.1, "HSE06": 0.09, "HISS": 0.09, "DD-PBE0": 0.09, "DD-RSH-CAM": 0.09, "G₀W₀ on r²SCAN": 0.11}}, "valence edge against a reference at the O atoms, in eV": {"mean": {"r²SCAN": -10.49, "TASK": -11.04, "HSE06": -11.2, "HISS": -12.25, "DD-PBE0": -11.56, "DD-RSH-CAM": -12.3}, "standard_deviation_over_cells": {"r²SCAN": 0.08, "TASK": 0.09, "HSE06": 0.08, "HISS": 0.08, "DD-PBE0": 0.08, "DD-RSH-CAM": 0.08}}, "conduction edge against a reference at the O atoms, in eV": {"mean": {"r²SCAN": -9.45, "TASK": -9.09, "HSE06": -9.21, "HISS": -9.33, "DD-PBE0": -8.95, "DD-RSH-CAM": -8.98}, "standard_deviation_over_cells": {"r²SCAN": 0.03, "TASK": 0.04, "HSE06": 0.03, "HISS": 0.03, "DD-PBE0": 0.03, "DD-RSH-CAM": 0.03}}, "electron's effective mass, in m₀": {"mean": {"r²SCAN": 0.19, "TASK": 0.239, "HSE06": 0.213}, "standard_deviation_over_cells": {"r²SCAN": 0.004, "TASK": 0.004, "HSE06": 0.004}}, "optical permittivity ε∞": {"mean": {"r²SCAN": 4.51, "DD-PBE0": 4.11}, "standard_deviation_over_cells": {"r²SCAN": 0.05, "DD-PBE0": 0.05}}, "ions' part of the static permittivity": {"median": {"r²SCAN": 11.8}, "standard_deviation_over_cells": {"r²SCAN": 1.7}}, "density, in g/cm³": {"mean": {"r²SCAN": 6.77}, "standard_deviation_over_cells": {"r²SCAN": 0.09}}, "mean In–O bond, in Å": {"mean": {"r²SCAN": 2.179}, "standard_deviation_over_cells": {"r²SCAN": 0.007}}, "mean number of bonds of In": {"mean": {"r²SCAN": 5.5}, "standard_deviation_over_cells": {"r²SCAN": 0.09}}, "mean number of bonds of O": {"mean": {"r²SCAN": 3.67}, "standard_deviation_over_cells": {"r²SCAN": 0.06}}}, "ageing_in_r²SCAN": {"trials": 3142, "of_which_lowered_the_cell": 12, "lower_forms_taken": 9, "each_cell's_fall_in_energy_eV": [0.0, 0.14, 0.49, 0.35, 0.66, 0.0, 0.0], "like_trials_afterwards_at_random_sites": 168, "falls_of_over_0.04_eV_in_those": []}, "note_on_the_runs": "A run of the ageing, or of its test, holds dozens to hundreds of relaxations, of which only the longest gives the steps and atoms below. A figure in a warning there is one run's.", "run_times": ["anneals by molecular dynamics, and relaxations with a learned potential, and not DFT, 10 runs (180 atoms): 100 to 1,115 s each on one shared H100.", "r²SCAN relaxation of the atoms and the volume, in our DFT code, 10 runs (180 atoms): 9 to 12 s each on one H200.", "r²SCAN relaxations that age the cell, in our DFT code, 14 runs (179 to 181 atoms): 111 to 1,218 s each on one H200.", "permittivities by perturbation theory, in r²SCAN and then DD-PBE0, in our DFT code, 7 runs (180 atoms): 195 to 226 s each on one H200.", "single points in r²SCAN, TASK, HSE06, HISS, DD-PBE0, DD-RSH-CAM, with the search for lower states, in our DFT code, 7 runs (180 atoms): 219 to 243 s each on one H200.", "G₀W₀ on r²SCAN, in our DFT code, 7 runs (180 atoms): 43 to 50 s each on one H200.", "effective masses by perturbation theory, in r²SCAN, TASK and HSE06, in our DFT code, 7 runs (180 atoms): 24 to 33 s each on one H200.", "r²SCAN relaxations that test the cell's ageing, in our DFT code, 7 runs (179 to 181 atoms): 86 to 108 s each on one H200.", "r²SCAN relaxation of the atoms and the volume, in our DFT code (180 atoms): 34 s on 16 vCPUs (AMD EPYC)."]}